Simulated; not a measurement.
{"material": "amorphous Zr₀.₈Sc₀.₂O₁.₉ on 4H-SiC", "family": "amorphous insulators on GaN and silicon carbide", "design": {"channel": "4H-SiC", "host": "Zr", "guest": "Sc", "share": 0.2, "nitrogen": 0}, "what": "one periodic stack of amorphous Zr₀.₈Sc₀.₂O₁.₉ and 4H-SiC(0001), with two interfaces", "formula": "Sc6Zr24C120H24O69Si120", "method": "Quenched from the melt with the learned potential PET-MAD, and partly relaxed in r²SCAN with the channel's inner planes held. The barriers use this stack's line-up, HSE06 edges for the channel, and dielectric-dependent PBE0 edges for the vibrating glass. The channel is two mirrored halves, whose backs are capped with hydrogen and face each other across a gap.", "check_against_measurements": {"summary": "Barriers for holes were compared with 18 photoemission values from three groups, mostly of simple oxides on GaN. A change of insulator within one group's values was 0.63 eV off, against 1.03 eV for predicting no change, but among the metal oxides alone it was hardly better than predicting no change. Barriers for electrons failed the same check (1.6 eV off, no better than no change), and oxynitrides, the interface's own dipole and the other properties are unchecked.", "properties": {"barrier for holes": {"bar": "missed, with an error in a change of 0.63 eV, where 0.5 was allowed and predicting no change gives 1.03", "least_change_taken_as_resolved": "0.65 eV"}}, "failed": {"barrier for electrons": "an error in a change of 1.63 eV, against a bar of 0.50 and 1.60 for predicting no change"}}, "known_limit": "Against 12 measured cases on GaN and SiC, ten of this method's conduction edges were within about 0.8 eV, as often high as low. MgO's was about 3 eV too low, and that of an oxide of Al and Ti 1.5 eV too high. So a change in the barrier for electrons between insulators was no better than predicting none.", "caveats": ["By our own rule, a cell is partly crystallised if its cations' strongest Bragg peak is over half a perfect crystal's. Glassy ones have 0.15 to 0.4 of it, and some lie between.", "The hybrid's gaps of these glasses can miss those of real films by about 2 eV either way. Silica's is 9.9 eV against a measured 8.9 (Afanas'ev and Stesmans, 2000), and MgO's barriers on GaN are 2.3 eV for holes and 0.1 for electrons, against a measured 1.2 and 2.8 (Supardan and colleagues, 2019)."], "quench_ps": 14.1, "partly_crystallised": false, "strongest_bragg_peak_of_the_cations": 0.307, "barriers_ev": {"electrons": 0.295, "holes": 2.292}, "r2scan_gap_at_one_k_point_ev": 2.65, "largest_force_left_ev_angstrom": 0.314, "structure_from_learned_potential": {"lattice_angstrom": [[9.228, 5.328, 0.0], [-9.228, 5.328, 0.0], [0.0, 0.0, 42.967]], "sites_fractional": [["Si", 0.0044, 0.5068, 0.639], ["Si", 0.1672, 0.8423, 0.6397], ["Si", 0.0018, 0.0093, 0.638], ["Si", 0.1694, 0.34, 0.6393], ["Si", 0.3342, 0.6688, 0.6368], ["Si", 0.3355, 0.1702, 0.6381], ["Si", 0.5055, 0.507, 0.64], ["Si", 0.6673, 0.836, 0.637], ["Si", 0.5008, 0.0024, 0.6359], ["Si", 0.6688, 0.3368, 0.637], ["Si", 0.8361, 0.6711, 0.6365], ["Si", 0.8335, 0.1705, 0.6383], ["C", 0.1684, 0.6736, 0.6243], ["C", 0.3342, 0.0035, 0.6231], ["C", 0.1702, 0.1736, 0.6239], ["C", 0.3362, 0.5028, 0.6238], ["C", 0.5006, 0.8354, 0.6227], ["C", 0.502, 0.3379, 0.6242], ["C", 0.6683, 0.6705, 0.6226], ["C", 0.8336, 0.0042, 0.6235], ["C", 0.6679, 0.1698, 0.6228], ["C", 0.8365, 0.5024, 0.6233], ["C", 0.0024, 0.8409, 0.6235], ["C", 0.0019, 0.3379, 0.6242], ["Si", 0.1665, 0.668, 0.5797], ["Si", 0.3329, 0.0003, 0.5792], ["Si", 0.1674, 0.1681, 0.5796], ["Si", 0.3339, 0.5, 0.5796], ["Si", 0.4999, 0.8333, 0.5788], ["Si", 0.5001, 0.3343, 0.5797], ["Si", 0.6666, 0.6671, 0.5792], ["Si", 0.8335, 0.0005, 0.5793], ["Si", 0.6671, 0.1673, 0.579], ["Si", 0.834, 0.5, 0.5793], ["Si", 0.0007, 0.835, 0.5795], ["Si", 0.0004, 0.3342, 0.5798], ["C", 0.1667, 0.5, 0.5647], ["C", 0.3333, 0.8333, 0.5647], ["C", 0.1667, 1.0, 0.5647], ["C", 0.3333, 0.3333, 0.5647], ["C", 0.5, 0.6667, 0.5647], ["C", 0.5, 0.1667, 0.5647], ["C", 0.6667, 0.5, 0.5647], ["C", 0.8333, 0.8333, 0.5647], ["C", 0.6667, 1.0, 0.5647], ["C", 0.8333, 0.3333, 0.5647], ["C", 0.0, 0.6667, 0.5647], ["C", 0.0, 0.1667, 0.5647], ["Si", 0.1667, 0.5, 0.5206], ["Si", 0.3333, 0.8333, 0.5206], ["Si", 0.1667, 1.0, 0.5206], ["Si", 0.3333, 0.3333, 0.5206], ["Si", 0.5, 0.6667, 0.5206], ["Si", 0.5, 0.1667, 0.5206], ["Si", 0.6667, 0.5, 0.5206], ["Si", 0.8333, 0.8333, 0.5206], ["Si", 0.6667, 1.0, 0.5206], ["Si", 0.8333, 0.3333, 0.5206], ["Si", 0.0, 0.6667, 0.5206], ["Si", 0.0, 0.1667, 0.5206], ["C", 0.1667, 0.6667, 0.5059], ["C", 0.3333, 0.0, 0.5059], ["C", 0.1667, 0.1667, 0.5059], ["C", 0.3333, 0.5, 0.5059], ["C", 0.5, 0.8333, 0.5059], ["C", 0.5, 0.3333, 0.5059], ["C", 0.6667, 0.6667, 0.5059], ["C", 0.8333, 0.0, 0.5059], ["C", 0.6667, 0.1667, 0.5059], ["C", 0.8333, 0.5, 0.5059], ["C", 0.0, 0.8333, 0.5059], ["C", 0.0, 0.3333, 0.5059], ["Si", 0.1667, 0.6667, 0.462], ["Si", 0.3333, 0.0, 0.462], ["Si", 0.1667, 0.1667, 0.462], ["Si", 0.3333, 0.5, 0.462], ["Si", 0.5, 0.8333, 0.462], ["Si", 0.5, 0.3333, 0.462], ["Si", 0.6667, 0.6667, 0.462], ["Si", 0.8333, 0.0, 0.462], ["Si", 0.6667, 0.1667, 0.462], ["Si", 0.8333, 0.5, 0.462], ["Si", 0.0, 0.8333, 0.462], ["Si", 0.0, 0.3333, 0.462], ["C", 1.0, 0.5, 0.4475], ["C", 0.1667, 0.8333, 0.4475], ["C", 0.0, 0.0, 0.4475], ["C", 0.1667, 0.3333, 0.4475], ["C", 0.3333, 0.6667, 0.4475], ["C", 0.3333, 0.1667, 0.4475], ["C", 0.5, 0.5, 0.4475], ["C", 0.6667, 0.8333, 0.4475], ["C", 0.5, 1.0, 0.4475], ["C", 0.6667, 0.3333, 0.4475], ["C", 0.8333, 0.6667, 0.4475], ["C", 0.8333, 0.1667, 0.4475], ["Si", 1.0, 0.5, 0.4034], ["Si", 0.1667, 0.8333, 0.4034], ["Si", 0.0, 0.0, 0.4034], ["Si", 0.1667, 0.3333, 0.4034], ["Si", 0.3333, 0.6667, 0.4034], ["Si", 0.3333, 0.1667, 0.4034], ["Si", 0.5, 0.5, 0.4034], ["Si", 0.6667, 0.8333, 0.4034], ["Si", 0.5, 1.0, 0.4034], ["Si", 0.6667, 0.3333, 0.4034], ["Si", 0.8333, 0.6667, 0.4034], ["Si", 0.8333, 0.1667, 0.4034], ["C", 0.1667, 0.6667, 0.3887], ["C", 0.3333, 0.0, 0.3887], ["C", 0.1667, 0.1667, 0.3887], ["C", 0.3333, 0.5, 0.3887], ["C", 0.5, 0.8333, 0.3887], ["C", 0.5, 0.3333, 0.3887], ["C", 0.6667, 0.6667, 0.3887], ["C", 0.8333, 0.0, 0.3887], ["C", 0.6667, 0.1667, 0.3887], ["C", 0.8333, 0.5, 0.3887], ["C", 0.0, 0.8333, 0.3887], ["C", 0.0, 0.3333, 0.3887], ["H", 0.1667, 0.6667, 0.3638], ["H", 0.3333, 0.0, 0.3638], ["H", 0.1667, 0.1667, 0.3638], ["H", 0.3333, 0.5, 0.3638], ["H", 0.5, 0.8333, 0.3638], ["H", 0.5, 0.3333, 0.3638], ["H", 0.6667, 0.6667, 0.3638], ["H", 0.8333, 0.0, 0.3638], ["H", 0.6667, 0.1667, 0.3638], ["H", 0.8333, 0.5, 0.3638], ["H", 0.0, 0.8333, 0.3638], ["H", 0.0, 0.3333, 0.3638], ["Si", 0.9988, 0.5026, 0.0013], ["Si", 0.1677, 0.8334, 0.9989], ["Si", 0.9978, 0.0007, 0.9977], ["Si", 0.1658, 0.3328, 0.9986], ["Si", 0.3269, 0.6633, 0.998], ["Si", 0.3309, 0.168, 0.0006], ["Si", 0.497, 0.4986, 0.0016], ["Si", 0.6663, 0.8336, 0.9997], ["Si", 0.4983, 0.9979, 0.0003], ["Si", 0.6606, 0.3284, 0.0031], ["Si", 0.8303, 0.6599, 0.0003], ["Si", 0.8309, 0.1674, 0.9991], ["C", 0.1656, 0.6673, 0.0152], ["C", 0.3327, 0.0012, 0.0144], ["C", 0.1631, 0.1653, 0.0139], ["C", 0.3305, 0.4991, 0.0143], ["C", 0.4976, 0.8299, 0.0133], ["C", 0.4967, 0.333, 0.0159], ["C", 0.6657, 0.6667, 0.0143], ["C", 0.8319, 0.0005, 0.0137], ["C", 0.6653, 0.1639, 0.0153], ["C", 0.8295, 0.4959, 0.0159], ["C", 0.9976, 0.8324, 0.0126], ["C", 0.9989, 0.3331, 0.0134], ["Si", 0.1669, 0.667, 0.0586], ["Si", 0.333, 0.0, 0.0584], ["Si", 0.1657, 0.1662, 0.0581], ["Si", 0.3324, 0.4999, 0.0583], ["Si", 0.4993, 0.8324, 0.058], ["Si", 0.4991, 0.3332, 0.0594], ["Si", 0.6667, 0.6671, 0.0586], ["Si", 0.8332, 0.0002, 0.0581], ["Si", 0.6667, 0.1658, 0.059], ["Si", 0.833, 0.4997, 0.0593], ["Si", 0.9998, 0.8335, 0.0577], ["Si", 0.0, 0.3331, 0.0581], ["C", 0.1667, 0.5, 0.0731], ["C", 0.3333, 0.8333, 0.0731], ["C", 0.1667, 1.0, 0.0731], ["C", 0.3333, 0.3333, 0.0731], ["C", 0.5, 0.6667, 0.0731], ["C", 0.5, 0.1667, 0.0731], ["C", 0.6667, 0.5, 0.0731], ["C", 0.8333, 0.8333, 0.0731], ["C", 0.6667, 1.0, 0.0731], ["C", 0.8333, 0.3333, 0.0731], ["C", 0.0, 0.6667, 0.0731], ["C", 0.0, 0.1667, 0.0731], ["Si", 0.1667, 0.5, 0.1172], ["Si", 0.3333, 0.8333, 0.1172], ["Si", 0.1667, 1.0, 0.1172], ["Si", 0.3333, 0.3333, 0.1172], ["Si", 0.5, 0.6667, 0.1172], ["Si", 0.5, 0.1667, 0.1172], ["Si", 0.6667, 0.5, 0.1172], ["Si", 0.8333, 0.8333, 0.1172], ["Si", 0.6667, 1.0, 0.1172], ["Si", 0.8333, 0.3333, 0.1172], ["Si", 0.0, 0.6667, 0.1172], ["Si", 0.0, 0.1667, 0.1172], ["C", 0.1667, 0.6667, 0.1319], ["C", 0.3333, 0.0, 0.1319], ["C", 0.1667, 0.1667, 0.1319], ["C", 0.3333, 0.5, 0.1319], ["C", 0.5, 0.8333, 0.1319], ["C", 0.5, 0.3333, 0.1319], ["C", 0.6667, 0.6667, 0.1319], ["C", 0.8333, 0.0, 0.1319], ["C", 0.6667, 0.1667, 0.1319], ["C", 0.8333, 0.5, 0.1319], ["C", 0.0, 0.8333, 0.1319], ["C", 0.0, 0.3333, 0.1319], ["Si", 0.1667, 0.6667, 0.1758], ["Si", 0.3333, 0.0, 0.1758], ["Si", 0.1667, 0.1667, 0.1758], ["Si", 0.3333, 0.5, 0.1758], ["Si", 0.5, 0.8333, 0.1758], ["Si", 0.5, 0.3333, 0.1758], ["Si", 0.6667, 0.6667, 0.1758], ["Si", 0.8333, 0.0, 0.1758], ["Si", 0.6667, 0.1667, 0.1758], ["Si", 0.8333, 0.5, 0.1758], ["Si", 0.0, 0.8333, 0.1758], ["Si", 0.0, 0.3333, 0.1758], ["C", 1.0, 0.5, 0.1903], ["C", 0.1667, 0.8333, 0.1903], ["C", 0.0, 0.0, 0.1903], ["C", 0.1667, 0.3333, 0.1903], ["C", 0.3333, 0.6667, 0.1903], ["C", 0.3333, 0.1667, 0.1903], ["C", 0.5, 0.5, 0.1903], ["C", 0.6667, 0.8333, 0.1903], ["C", 0.5, 1.0, 0.1903], ["C", 0.6667, 0.3333, 0.1903], ["C", 0.8333, 0.6667, 0.1903], ["C", 0.8333, 0.1667, 0.1903], ["Si", 1.0, 0.5, 0.2344], ["Si", 0.1667, 0.8333, 0.2344], ["Si", 0.0, 0.0, 0.2344], ["Si", 0.1667, 0.3333, 0.2344], ["Si", 0.3333, 0.6667, 0.2344], ["Si", 0.3333, 0.1667, 0.2344], ["Si", 0.5, 0.5, 0.2344], ["Si", 0.6667, 0.8333, 0.2344], ["Si", 0.5, 1.0, 0.2344], ["Si", 0.6667, 0.3333, 0.2344], ["Si", 0.8333, 0.6667, 0.2344], ["Si", 0.8333, 0.1667, 0.2344], ["C", 0.1667, 0.6667, 0.2491], ["C", 0.3333, 0.0, 0.2491], ["C", 0.1667, 0.1667, 0.2491], ["C", 0.3333, 0.5, 0.2491], ["C", 0.5, 0.8333, 0.2491], ["C", 0.5, 0.3333, 0.2491], ["C", 0.6667, 0.6667, 0.2491], ["C", 0.8333, 0.0, 0.2491], ["C", 0.6667, 0.1667, 0.2491], ["C", 0.8333, 0.5, 0.2491], ["C", 0.0, 0.8333, 0.2491], ["C", 0.0, 0.3333, 0.2491], ["H", 0.1667, 0.6667, 0.274], ["H", 0.3333, 0.0, 0.274], ["H", 0.1667, 0.1667, 0.274], ["H", 0.3333, 0.5, 0.274], ["H", 0.5, 0.8333, 0.274], ["H", 0.5, 0.3333, 0.274], ["H", 0.6667, 0.6667, 0.274], ["H", 0.8333, 0.0, 0.274], ["H", 0.6667, 0.1667, 0.274], ["H", 0.8333, 0.5, 0.274], ["H", 0.0, 0.8333, 0.274], ["H", 0.0, 0.3333, 0.274], ["Zr", 0.6709, 0.6556, 0.9334], ["Zr", 0.1816, 0.5027, 0.7098], ["O", 0.3428, 0.1323, 0.7348], ["O", 0.9673, 0.5407, 0.8505], ["O", 0.5707, 0.0941, 0.8529], ["O", 0.2835, 0.4617, 0.7501], ["O", 0.4303, 0.3976, 0.8477], ["Zr", 0.7888, 0.1575, 0.8405], ["O", 0.8092, 0.628, 0.9625], ["O", 0.696, 0.6548, 0.8527], ["O", 0.8014, 0.0576, 0.888], ["O", 0.5024, 0.0064, 0.9623], ["O", 0.3567, 0.9815, 0.9002], ["O", 0.9814, 0.3603, 0.726], ["O", 0.7688, 0.7649, 0.7833], ["O", 0.6671, 0.3258, 0.6759], ["O", 0.4739, 0.8413, 0.7854], ["O", 0.4897, 0.5706, 0.9068], ["Zr", 0.4867, 0.8236, 0.7053], ["Sc", 0.8734, 0.6426, 0.876], ["O", 0.5623, 0.8122, 0.8632], ["Zr", 0.299, 0.2855, 0.7611], ["Zr", 0.1531, 0.9399, 0.8749], ["O", 0.825, 0.1633, 0.9602], ["O", 0.6492, 0.3716, 0.8281], ["Zr", 0.6124, 0.2561, 0.7834], ["O", 0.308, 0.6538, 0.9605], ["Zr", 0.8074, 0.419, 0.9329], ["O", 0.131, 0.8697, 0.7487], ["O", 0.8077, 0.8233, 0.9067], ["O", 0.9858, 0.4667, 0.9078], ["O", 0.4042, 0.2625, 0.9057], ["O", 0.3383, 0.1605, 0.6766], ["Zr", 0.1096, 0.4816, 0.8715], ["Zr", 0.3343, 0.3788, 0.929], ["O", 0.1229, 0.1703, 0.7313], ["O", 0.1984, 0.2359, 0.8006], ["O", 0.7941, 0.5773, 0.7294], ["O", 0.342, 0.1862, 0.9623], ["Zr", 0.4193, 0.8833, 0.8678], ["Sc", 0.6947, 0.6804, 0.7007], ["O", 0.5192, 0.3935, 0.7765], ["O", 0.523, 0.5232, 0.6777], ["Zr", 0.0587, 0.6908, 0.8191], ["O", 0.2447, 0.8471, 0.8437], ["Zr", 0.4703, 0.1365, 0.9347], ["O", 0.1775, 0.8323, 0.9615], ["O", 0.9883, 0.0115, 0.9593], ["O", 0.7656, 0.221, 0.7993], ["Zr", 0.3333, 0.9026, 0.764], ["Zr", 0.8352, 0.014, 0.9322], ["Zr", 0.5051, 0.1594, 0.7048], ["O", 0.2321, 0.3877, 0.8868], ["Zr", 0.4474, 0.5907, 0.8597], ["O", 0.0509, 0.7601, 0.9015], ["Sc", 0.8339, 0.4311, 0.7077], ["O", 0.1911, 0.7008, 0.786], ["O", 0.7284, 0.5229, 0.9079], ["O", 0.6796, 0.835, 0.9599], ["O", 0.5911, 0.7587, 0.7347], ["O", 0.0118, 0.0383, 0.676], ["Zr", 0.1955, 0.2425, 0.8471], ["O", 0.9829, 0.8104, 0.8441], ["Zr", 0.1385, 0.9993, 0.7083], ["O", 0.3076, 0.1248, 0.8503], ["O", 0.0086, 0.2864, 0.8474], ["O", 0.1646, 0.8662, 0.6776], ["Sc", 0.3339, 0.6198, 0.7862], ["O", 0.0141, 0.516, 0.6777], ["O", 0.9096, 0.8813, 0.7235], ["O", 0.9902, 0.5135, 0.9635], ["O", 0.7891, 0.0515, 0.7464], ["O", 0.78, 0.9842, 0.8216], ["O", 0.8297, 0.168, 0.6764], ["O", 0.6455, 0.312, 0.9647], ["O", 0.4912, 0.9878, 0.7312], ["O", 0.1781, 0.3335, 0.9604], ["O", 0.5053, 0.6259, 0.8082], ["Zr", 0.6515, 0.5602, 0.8087], ["Zr", 0.512, 0.2567, 0.8642], ["O", 0.4977, 0.4987, 0.9628], ["O", 0.6642, 0.2811, 0.7362], ["O", 0.3343, 0.6654, 0.6754], ["Zr", 0.933, 0.1453, 0.7136], ["Sc", 0.7979, 0.8865, 0.8617], ["Sc", 0.1637, 0.6779, 0.9339], ["O", 0.8738, 0.607, 0.794], ["O", 0.2629, 0.5599, 0.8339], ["O", 0.0531, 0.0586, 0.8712], ["O", 0.6562, 0.8308, 0.6756], ["Zr", 0.9124, 0.7458, 0.7549], ["O", 0.2799, 0.678, 0.8906], ["O", 0.6458, 0.2482, 0.9058], ["O", 0.4294, 0.08, 0.7902], ["Zr", 0.6794, 0.8909, 0.7756], ["O", 0.5023, 0.9997, 0.6744], ["O", 0.8351, 0.6654, 0.6737], ["O", 0.2995, 0.7068, 0.7316], ["O", 0.1683, 0.3559, 0.6777]]}, "structure_after_r2scan": {"lattice_angstrom": [[9.228, 5.328, 0.0], [-9.228, 5.328, 0.0], [0.0, 0.0, 42.967]], "sites_fractional": [["Si", 0.0027, 0.5016, 0.6395], ["Si", 0.1665, 0.8372, 0.6391], ["Si", 0.0006, 0.0033, 0.638], ["Si", 0.1683, 0.3344, 0.6387], ["Si", 0.3333, 0.6639, 0.6368], ["Si", 0.3351, 0.1658, 0.6384], ["Si", 0.504, 0.5023, 0.6392], ["Si", 0.6672, 0.8321, 0.637], ["Si", 0.5, 0.9976, 0.636], ["Si", 0.6659, 0.3313, 0.6378], ["Si", 0.8357, 0.6692, 0.6365], ["Si", 0.8329, 0.1672, 0.6381], ["C", 0.1671, 0.6688, 0.6245], ["C", 0.334, 0.9996, 0.6231], ["C", 0.169, 0.1683, 0.6241], ["C", 0.3348, 0.4986, 0.6235], ["C", 0.4999, 0.8314, 0.6228], ["C", 0.5008, 0.3338, 0.6241], ["C", 0.6675, 0.6671, 0.6223], ["C", 0.8334, 0.0009, 0.6236], ["C", 0.6668, 0.166, 0.623], ["C", 0.8347, 0.4987, 0.6241], ["C", 0.0023, 0.8373, 0.6231], ["C", 0.0011, 0.3343, 0.6241], ["Si", 0.1662, 0.6671, 0.5798], ["Si", 0.333, 0.9997, 0.5793], ["Si", 0.1673, 0.1672, 0.5797], ["Si", 0.3337, 0.4993, 0.5795], ["Si", 0.4998, 0.8326, 0.5789], ["Si", 0.5, 0.3335, 0.5797], ["Si", 0.6664, 0.6666, 0.579], ["Si", 0.8334, 0.9999, 0.5794], ["Si", 0.6668, 0.1667, 0.5791], ["Si", 0.8336, 0.4992, 0.5797], ["Si", 0.0007, 0.8345, 0.5793], ["Si", 0.0002, 0.3337, 0.5798], ["C", 0.1667, 0.5, 0.5647], ["C", 0.3333, 0.8333, 0.5647], ["C", 0.1667, 1.0, 0.5647], ["C", 0.3333, 0.3333, 0.5647], ["C", 0.5, 0.6667, 0.5647], ["C", 0.5, 0.1667, 0.5647], ["C", 0.6667, 0.5, 0.5647], ["C", 0.8333, 0.8333, 0.5647], ["C", 0.6667, 1.0, 0.5647], ["C", 0.8333, 0.3333, 0.5647], ["C", 0.0, 0.6667, 0.5647], ["C", 0.0, 0.1667, 0.5647], ["Si", 0.1667, 0.5, 0.5206], ["Si", 0.3333, 0.8333, 0.5206], ["Si", 0.1667, 1.0, 0.5206], ["Si", 0.3333, 0.3333, 0.5206], ["Si", 0.5, 0.6667, 0.5206], ["Si", 0.5, 0.1667, 0.5206], ["Si", 0.6667, 0.5, 0.5206], ["Si", 0.8333, 0.8333, 0.5206], ["Si", 0.6667, 1.0, 0.5206], ["Si", 0.8333, 0.3333, 0.5206], ["Si", 0.0, 0.6667, 0.5206], ["Si", 0.0, 0.1667, 0.5206], ["C", 0.1667, 0.6667, 0.5059], ["C", 0.3333, 0.0, 0.5059], ["C", 0.1667, 0.1667, 0.5059], ["C", 0.3333, 0.5, 0.5059], ["C", 0.5, 0.8333, 0.5059], ["C", 0.5, 0.3333, 0.5059], ["C", 0.6667, 0.6667, 0.5059], ["C", 0.8333, 0.0, 0.5059], ["C", 0.6667, 0.1667, 0.5059], ["C", 0.8333, 0.5, 0.5059], ["C", 0.0, 0.8333, 0.5059], ["C", 0.0, 0.3333, 0.5059], ["Si", 0.1667, 0.6667, 0.462], ["Si", 0.3333, 0.0, 0.462], ["Si", 0.1667, 0.1667, 0.462], ["Si", 0.3333, 0.5, 0.462], ["Si", 0.5, 0.8333, 0.462], ["Si", 0.5, 0.3333, 0.462], ["Si", 0.6667, 0.6667, 0.462], ["Si", 0.8333, 0.0, 0.462], ["Si", 0.6667, 0.1667, 0.462], ["Si", 0.8333, 0.5, 0.462], ["Si", 0.0, 0.8333, 0.462], ["Si", 0.0, 0.3333, 0.462], ["C", 1.0, 0.5, 0.4475], ["C", 0.1667, 0.8333, 0.4475], ["C", 0.0, 0.0, 0.4475], ["C", 0.1667, 0.3333, 0.4475], ["C", 0.3333, 0.6667, 0.4475], ["C", 0.3333, 0.1667, 0.4475], ["C", 0.5, 0.5, 0.4475], ["C", 0.6667, 0.8333, 0.4475], ["C", 0.5, 1.0, 0.4475], ["C", 0.6667, 0.3333, 0.4475], ["C", 0.8333, 0.6667, 0.4475], ["C", 0.8333, 0.1667, 0.4475], ["Si", 1.0, 0.5, 0.4034], ["Si", 0.1667, 0.8333, 0.4034], ["Si", 0.0, 0.0, 0.4034], ["Si", 0.1667, 0.3333, 0.4034], ["Si", 0.3333, 0.6667, 0.4034], ["Si", 0.3333, 0.1667, 0.4034], ["Si", 0.5, 0.5, 0.4034], ["Si", 0.6667, 0.8333, 0.4034], ["Si", 0.5, 1.0, 0.4034], ["Si", 0.6667, 0.3333, 0.4034], ["Si", 0.8333, 0.6667, 0.4034], ["Si", 0.8333, 0.1667, 0.4034], ["C", 0.1667, 0.6667, 0.3887], ["C", 0.3333, 0.0, 0.3887], ["C", 0.1667, 0.1667, 0.3887], ["C", 0.3333, 0.5, 0.3887], ["C", 0.5, 0.8333, 0.3887], ["C", 0.5, 0.3333, 0.3887], ["C", 0.6667, 0.6667, 0.3887], ["C", 0.8333, 0.0, 0.3887], ["C", 0.6667, 0.1667, 0.3887], ["C", 0.8333, 0.5, 0.3887], ["C", 0.0, 0.8333, 0.3887], ["C", 0.0, 0.3333, 0.3887], ["H", 0.1667, 0.6667, 0.3638], ["H", 0.3333, 0.0, 0.3638], ["H", 0.1667, 0.1667, 0.3638], ["H", 0.3333, 0.5, 0.3638], ["H", 0.5, 0.8333, 0.3638], ["H", 0.5, 0.3333, 0.3638], ["H", 0.6667, 0.6667, 0.3638], ["H", 0.8333, 0.0, 0.3638], ["H", 0.6667, 0.1667, 0.3638], ["H", 0.8333, 0.5, 0.3638], ["H", 0.0, 0.8333, 0.3638], ["H", 0.0, 0.3333, 0.3638], ["Si", 0.9969, 0.4997, 0.9985], ["Si", 0.1712, 0.8372, 0.9987], ["Si", 0.9983, 0.0006, 0.9981], ["Si", 0.1679, 0.3334, 0.9982], ["Si", 0.3293, 0.6658, 0.9982], ["Si", 0.3329, 0.1682, 0.0018], ["Si", 0.4979, 0.4973, 0.0013], ["Si", 0.6637, 0.8297, 0.9997], ["Si", 0.5035, 0.0019, 0.0011], ["Si", 0.6654, 0.3338, 0.0026], ["Si", 0.8339, 0.6661, 0.0012], ["Si", 0.831, 0.1653, 0.9989], ["C", 0.1641, 0.667, 0.0137], ["C", 0.3352, 0.0018, 0.0148], ["C", 0.1643, 0.166, 0.014], ["C", 0.332, 0.5003, 0.0139], ["C", 0.4984, 0.8317, 0.0138], ["C", 0.4985, 0.3328, 0.0161], ["C", 0.6653, 0.6655, 0.0148], ["C", 0.8313, 0.999, 0.0135], ["C", 0.6686, 0.1674, 0.0154], ["C", 0.8336, 0.5, 0.0154], ["C", 0.0024, 0.836, 0.0131], ["C", 0.9996, 0.3324, 0.0125], ["Si", 0.1658, 0.6666, 0.0579], ["Si", 0.3334, 1.0, 0.0587], ["Si", 0.1657, 0.1664, 0.0582], ["Si", 0.3327, 0.5001, 0.0581], ["Si", 0.4995, 0.8325, 0.0582], ["Si", 0.4995, 0.3332, 0.0594], ["Si", 0.666, 0.6664, 0.0587], ["Si", 0.833, 1.0, 0.058], ["Si", 0.6675, 0.1666, 0.0589], ["Si", 0.834, 0.5002, 0.0588], ["Si", 0.001, 0.8342, 0.0579], ["Si", 1.0, 0.3331, 0.0576], ["C", 0.1667, 0.5, 0.0731], ["C", 0.3333, 0.8333, 0.0731], ["C", 0.1667, 1.0, 0.0731], ["C", 0.3333, 0.3333, 0.0731], ["C", 0.5, 0.6667, 0.0731], ["C", 0.5, 0.1667, 0.0731], ["C", 0.6667, 0.5, 0.0731], ["C", 0.8333, 0.8333, 0.0731], ["C", 0.6667, 1.0, 0.0731], ["C", 0.8333, 0.3333, 0.0731], ["C", 0.0, 0.6667, 0.0731], ["C", 0.0, 0.1667, 0.0731], ["Si", 0.1667, 0.5, 0.1172], ["Si", 0.3333, 0.8333, 0.1172], ["Si", 0.1667, 1.0, 0.1172], ["Si", 0.3333, 0.3333, 0.1172], ["Si", 0.5, 0.6667, 0.1172], ["Si", 0.5, 0.1667, 0.1172], ["Si", 0.6667, 0.5, 0.1172], ["Si", 0.8333, 0.8333, 0.1172], ["Si", 0.6667, 1.0, 0.1172], ["Si", 0.8333, 0.3333, 0.1172], ["Si", 0.0, 0.6667, 0.1172], ["Si", 0.0, 0.1667, 0.1172], ["C", 0.1667, 0.6667, 0.1319], ["C", 0.3333, 0.0, 0.1319], ["C", 0.1667, 0.1667, 0.1319], ["C", 0.3333, 0.5, 0.1319], ["C", 0.5, 0.8333, 0.1319], ["C", 0.5, 0.3333, 0.1319], ["C", 0.6667, 0.6667, 0.1319], ["C", 0.8333, 0.0, 0.1319], ["C", 0.6667, 0.1667, 0.1319], ["C", 0.8333, 0.5, 0.1319], ["C", 0.0, 0.8333, 0.1319], ["C", 0.0, 0.3333, 0.1319], ["Si", 0.1667, 0.6667, 0.1758], ["Si", 0.3333, 0.0, 0.1758], ["Si", 0.1667, 0.1667, 0.1758], ["Si", 0.3333, 0.5, 0.1758], ["Si", 0.5, 0.8333, 0.1758], ["Si", 0.5, 0.3333, 0.1758], ["Si", 0.6667, 0.6667, 0.1758], ["Si", 0.8333, 0.0, 0.1758], ["Si", 0.6667, 0.1667, 0.1758], ["Si", 0.8333, 0.5, 0.1758], ["Si", 0.0, 0.8333, 0.1758], ["Si", 0.0, 0.3333, 0.1758], ["C", 1.0, 0.5, 0.1903], ["C", 0.1667, 0.8333, 0.1903], ["C", 0.0, 0.0, 0.1903], ["C", 0.1667, 0.3333, 0.1903], ["C", 0.3333, 0.6667, 0.1903], ["C", 0.3333, 0.1667, 0.1903], ["C", 0.5, 0.5, 0.1903], ["C", 0.6667, 0.8333, 0.1903], ["C", 0.5, 1.0, 0.1903], ["C", 0.6667, 0.3333, 0.1903], ["C", 0.8333, 0.6667, 0.1903], ["C", 0.8333, 0.1667, 0.1903], ["Si", 1.0, 0.5, 0.2344], ["Si", 0.1667, 0.8333, 0.2344], ["Si", 0.0, 0.0, 0.2344], ["Si", 0.1667, 0.3333, 0.2344], ["Si", 0.3333, 0.6667, 0.2344], ["Si", 0.3333, 0.1667, 0.2344], ["Si", 0.5, 0.5, 0.2344], ["Si", 0.6667, 0.8333, 0.2344], ["Si", 0.5, 1.0, 0.2344], ["Si", 0.6667, 0.3333, 0.2344], ["Si", 0.8333, 0.6667, 0.2344], ["Si", 0.8333, 0.1667, 0.2344], ["C", 0.1667, 0.6667, 0.2491], ["C", 0.3333, 0.0, 0.2491], ["C", 0.1667, 0.1667, 0.2491], ["C", 0.3333, 0.5, 0.2491], ["C", 0.5, 0.8333, 0.2491], ["C", 0.5, 0.3333, 0.2491], ["C", 0.6667, 0.6667, 0.2491], ["C", 0.8333, 0.0, 0.2491], ["C", 0.6667, 0.1667, 0.2491], ["C", 0.8333, 0.5, 0.2491], ["C", 0.0, 0.8333, 0.2491], ["C", 0.0, 0.3333, 0.2491], ["H", 0.1667, 0.6667, 0.274], ["H", 0.3333, 0.0, 0.274], ["H", 0.1667, 0.1667, 0.274], ["H", 0.3333, 0.5, 0.274], ["H", 0.5, 0.8333, 0.274], ["H", 0.5, 0.3333, 0.274], ["H", 0.6667, 0.6667, 0.274], ["H", 0.8333, 0.0, 0.274], ["H", 0.6667, 0.1667, 0.274], ["H", 0.8333, 0.5, 0.274], ["H", 0.0, 0.8333, 0.274], ["H", 0.0, 0.3333, 0.274], ["Zr", 0.6733, 0.599, 0.9322], ["Zr", 0.1798, 0.4861, 0.7093], ["O", 0.3268, 0.102, 0.7347], ["O", 0.9574, 0.4647, 0.8438], ["O", 0.5364, 0.0127, 0.8545], ["O", 0.2796, 0.4321, 0.7507], ["O", 0.405, 0.3185, 0.8482], ["Zr", 0.7686, 0.0883, 0.8445], ["O", 0.8257, 0.6614, 0.9636], ["O", 0.6712, 0.5758, 0.8529], ["O", 0.7856, 0.042, 0.8913], ["O", 0.5131, 0.0142, 0.963], ["O", 0.3098, 0.8903, 0.9], ["O", 0.982, 0.3425, 0.7266], ["O", 0.7465, 0.7236, 0.7841], ["O", 0.6593, 0.3132, 0.6767], ["O", 0.4662, 0.7946, 0.7864], ["O", 0.4794, 0.5029, 0.9057], ["Zr", 0.4901, 0.8121, 0.7052], ["Sc", 0.8625, 0.5382, 0.8774], ["O", 0.5409, 0.7424, 0.8646], ["Zr", 0.287, 0.2499, 0.7617], ["Zr", 0.1195, 0.8628, 0.8726], ["O", 0.8193, 0.157, 0.9591], ["O", 0.6314, 0.2962, 0.8279], ["Zr", 0.593, 0.1876, 0.7835], ["O", 0.3132, 0.663, 0.9608], ["Zr", 0.7632, 0.2928, 0.9314], ["O", 0.115, 0.8292, 0.7513], ["O", 0.7792, 0.7855, 0.9072], ["O", 0.9232, 0.3887, 0.8993], ["O", 0.343, 0.1736, 0.9046], ["O", 0.339, 0.1536, 0.6766], ["Zr", 0.0934, 0.4198, 0.8717], ["Zr", 0.3255, 0.3303, 0.93], ["O", 0.1118, 0.1436, 0.7319], ["O", 0.1847, 0.1892, 0.8013], ["O", 0.7836, 0.5503, 0.7274], ["O", 0.3362, 0.1745, 0.9631], ["Zr", 0.3861, 0.7978, 0.8666], ["Sc", 0.6894, 0.6654, 0.7007], ["O", 0.5075, 0.3375, 0.7768], ["O", 0.5193, 0.5153, 0.677], ["Zr", 0.0345, 0.6243, 0.8157], ["O", 0.2126, 0.7742, 0.8422], ["Zr", 0.3831, 0.0418, 0.9352], ["O", 0.1973, 0.8533, 0.9601], ["O", 0.9871, 0.0056, 0.9595], ["O", 0.7086, 0.0958, 0.7983], ["Zr", 0.3127, 0.8477, 0.7637], ["Zr", 0.819, 0.9705, 0.9324], ["Zr", 0.4937, 0.1389, 0.705], ["O", 0.2144, 0.3276, 0.8861], ["Zr", 0.4368, 0.5192, 0.8595], ["O", 0.0195, 0.6925, 0.9023], ["Sc", 0.8263, 0.3989, 0.7086], ["O", 0.1779, 0.6414, 0.7847], ["O", 0.7199, 0.4598, 0.9109], ["O", 0.6669, 0.8232, 0.9608], ["O", 0.5876, 0.7418, 0.7345], ["O", 0.0051, 0.0213, 0.6765], ["Zr", 0.1707, 0.1728, 0.8476], ["O", 0.9453, 0.7226, 0.8452], ["Zr", 0.1229, 0.9697, 0.7093], ["O", 0.2743, 0.0465, 0.8493], ["O", 0.9934, 0.2233, 0.8461], ["O", 0.1635, 0.8553, 0.6774], ["Sc", 0.33, 0.5756, 0.7881], ["O", 0.0097, 0.5015, 0.6784], ["O", 0.9041, 0.8543, 0.7246], ["O", 0.9883, 0.4975, 0.9601], ["O", 0.7811, 0.0231, 0.7429], ["O", 0.7708, 0.9217, 0.8258], ["O", 0.8291, 0.1665, 0.6763], ["O", 0.6632, 0.3323, 0.965], ["O", 0.4777, 0.9629, 0.7326], ["O", 0.1825, 0.3303, 0.96], ["O", 0.482, 0.55, 0.8095], ["Zr", 0.6386, 0.5003, 0.8069], ["Zr", 0.4784, 0.1765, 0.8636], ["O", 0.4962, 0.4839, 0.9628], ["O", 0.6587, 0.2478, 0.7367], ["O", 0.3339, 0.6564, 0.6753], ["Zr", 0.9298, 0.1292, 0.7122], ["Sc", 0.7839, 0.8, 0.8599], ["Sc", 0.1569, 0.6599, 0.9347], ["O", 0.8504, 0.5505, 0.7907], ["O", 0.2612, 0.5284, 0.8376], ["O", 0.0161, 0.9793, 0.8686], ["O", 0.6573, 0.8247, 0.6755], ["Zr", 0.8934, 0.7118, 0.7554], ["O", 0.2404, 0.6109, 0.8945], ["O", 0.5793, 0.1653, 0.9071], ["O", 0.4033, 0.025, 0.7907], ["Zr", 0.6789, 0.8787, 0.7768], ["O", 0.5004, 0.9896, 0.6747], ["O", 0.8384, 0.6752, 0.6735], ["O", 0.2973, 0.6867, 0.7307], ["O", 0.1664, 0.3425, 0.6773]]}, "definitions": "The barrier for holes is the channel's valence edge less the insulator's, and that for electrons is the insulator's conduction edge less the channel's. By our own rule, the glass's valence edge passes over one filled level for every 20 anions, which in oxides usually puts it 0.2 to 0.7 eV under the highest, and with nitrogen can put it further. Its conduction edge passes over up to as many empty levels that are spread over fewer than ten atoms.", "run_times": ["r²SCAN and HSE06 on the channel's crystal (8 atoms): 8 s on 16 vCPUs (Intel Xeon).", "melt, quench and vibrations of the glass with PET-MAD, 6 runs (87 atoms): 1,671 to 1,768 s each on 4 vCPUs (AMD EPYC).", "r²SCAN relaxation of the glass in the DFT code, 6 runs (87 atoms): 64 to 250 s each on 16 vCPUs (AMD EPYC, Intel Xeon).", "levels of the glass in the DFT code, once with HSE06 and twice with dielectric-dependent PBE0, 6 runs (87 atoms): 143 to 413 s each on 16 vCPUs (AMD EPYC).", "melt and quench of the insulator on the channel with PET-MAD, 10 runs (267 atoms): 776 to 1,141 s each on 16 vCPUs (AMD EPYC, Intel Xeon).", "r²SCAN relaxation of the stack in the DFT code, 10 runs (363 atoms): 185 to 467 s each on 16 vCPUs (AMD EPYC, Intel Xeon)."]}